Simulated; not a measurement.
{"reaction": "Rh(tfac)3 + NH3 → Rh(NH2)(tfac)2 + Htfac", "what": "Exchange of tfac in tris(trifluoroacetylacetonato)rhodium with NH3, in the gas", "ligands": {"tfac": "trifluoroacetylacetonato", "NH2": "amido"}, "about": "Each species is calculated as one uncharged molecule in vacuum, in its lowest form found, whatever its form in a real solid, liquid or vapour. Molecules are chosen to fill series, and some have never been made.", "series": ["Exchange of X in RhX3 with NH3, in the gas"], "method": {"program": "The DFT code, in Gaussian basis sets, with all electrons and scalar relativity (X2C).", "structures": "Shapes, conformers and spins were searched with the learned potential OrbMol-v2. The lowest few of each spin were then relaxed in PBE0-D3(BJ), which also gave the harmonic vibrations. That used x2c-TZVPPall on C and H, and the energies' basis on other atoms.", "energies": "Single points on those structures, each with a search for lower electronic states, in x2c-TZVPPall (quadruple zeta from K on) with added diffuse functions, and with no counterpoise correction. Open shells are unrestricted, and so is a singlet where that lowers it. Each species has the spin that is lowest in ωB97M-V, which is the main method. ωB97M(2) is a double hybrid. Its second-order term can fail badly for a partly filled d shell, above all in the first row.", "thermal_terms": "An ideal gas at 1 bar, of rigid rotors with PBE0-D3(BJ)'s unscaled harmonic vibrations. The entropy of modes under about 100 cm⁻¹ is damped by Grimme's formula. Only one conformer counts, so entropies and free energies of floppy molecules are rough. All the methods share these terms, and the spin–orbit shift.", "charges_and_bond_orders": "Intrinsic charges and spin populations come from the DFT code's own form of intrinsic atomic orbitals, and bond orders are Wiberg–Mayer indices in similar orbitals.", "spin_orbit_coupling": "Its shift is that of self-consistent two-component PBE0, in a triple-zeta basis with spin–orbit core potentials on heavy atoms. A light degenerate radical has its first-order lowering instead, and a free F, Cl or Br atom has its hydride's shift plus that lowering (an atom's from the DFT code's built-in PBE atom)."}, "check_against_measurements": "This reaction counts as unchecked, as the check had too few cases like it. On 30 measured exchange enthalpies (nearly all the mean, per ligand, of replacing all of a centre's halides, methyls or hydrides with HF or water), ωB97M-V is off by a mean of 5 kJ/mol (11%), and passes the marks that were set beforehand.", "check_of_the_search": "Of 139 random reactions that were searched again, with 2.5 times the effort and other random starts, 0 of 263 species and 2 of 32 saddles came out over 4 kJ/mol lower. The largest fall in a barrier was 41 kJ/mol (13%). The reaction enthalpies moved by a mean of 0.1 kJ/mol (0.04%). That leaves out 1 whose repeat hadn't ended.", "products_less_reactants": {"enthalpy_at_298_K_kJ_per_mol": {"ωB97M-V": 155.5, "PBE0-D3(BJ)": 147.6, "r²SCAN-D4": 162.5, "ωB97M(2)": 164.4}, "agreement": "The 4 values agree on its sign. They span 17 kJ/mol, or 11% of ωB97M-V's.", "its_parts_kJ_per_mol": {"ωB97M-V electronic energy": 158.1, "spin–orbit shift": 0.0, "PBE0-D3(BJ) zero-point energy": 1.3, "heating to 298 K": -3.9}, "PBE0-D3(BJ)_entropy_at_298_K_J_per_mol_K": 60, "ωB97M-V_Gibbs_energy_at_1_bar_kJ_per_mol": {"298 K": 138, "500 K": 124, "700 K": 110}, "D3(BJ)_dispersion's_part_of_PBE0's_value_kJ_per_mol": 13.9}, "barrier": {"path": "One step, in the reactant's spin, in which one molecule of the co-reactant binds to the centre, and passes a hydrogen to the leaving ligand's donor atom. No other mechanism was searched, and one may be faster. Any complex of the two reactants isn't calculated here. Where a Lewis acid meets a base such as NH3 or H2O, the barrier from their complex can be higher by 100 kJ/mol or more.", "no_result": "In 32 tries the learned potential OrbMol-v2 found no saddle point that joins these reactants and products. That doesn't show that there is none."}, "species": [{"species": "Rh(tfac)3", "name": "tris(trifluoroacetylacetonato)rhodium", "formula": "C15H12F9O6Rh", "spin": "singlet", "spins_tried": ["singlet", "triplet", "quintet"], "starts_relaxed": {"by the learned potential": 46, "by DFT, until clearly higher": 7}, "in_PBE0-D3(BJ)": {"bonds_to_the_centre": [{"ligand": "tfac", "count": 3, "binds": "by 2 of its 2 possible donor atoms", "distances_Å": {"Rh–O": [1.988, 1.989]}, "sum_of_those_bonds'_orders": 0.84, "ligand's_intrinsic_charge_e": -0.41}], "angles_degrees": {"O–Rh–O": [88, 89, 90, 95, 176]}, "centre's_charge_e": {"intrinsic": 1.24, "Bader": 1.54}, "dipole_moment_D": 3.83, "highest_filled_level_eV": -7.04, "orbital_gap_eV": 4.97, "zero_point_energy_kJ_per_mol": 718.9, "entropy_at_298_K_J_per_mol_K": 818, "strongest_harmonic_infrared_bands_[cm⁻¹,km/mol]": [[1198, 652], [1223, 566], [1338, 909], [1583, 508], [1670, 1415]], "atoms_Å": "Rh 0.000 0.000 0.000; F -2.060 0.405 4.119; C -0.776 0.765 4.088; F -0.059 -0.217 4.632; F -0.639 1.844 4.862; C -0.331 1.012 2.641; O -0.466 -0.022 1.933; C 0.138 2.263 2.293; C 0.585 2.632 1.011; C 1.105 4.019 0.801; O 0.614 1.892 -0.008; H 0.169 3.015 3.064; H 0.781 4.699 1.585; H 0.784 4.385 -0.173; H 2.198 3.985 0.799; F -4.366 1.470 0.224; C -4.118 0.604 -0.758; F -4.041 1.288 -1.901; F -5.164 -0.219 -0.849; C -2.800 -0.136 -0.495; O -1.833 0.666 -0.389; C -2.817 -1.513 -0.415; C -1.687 -2.325 -0.200; C -1.876 -3.805 -0.100; O -0.502 -1.924 -0.056; H -3.768 -2.008 -0.528; H -0.979 -4.319 -0.441; H -2.746 -4.141 -0.661; H -2.030 -4.061 0.952; F 4.993 -1.434 -0.694; C 4.054 -1.195 0.225; F 4.508 -0.227 1.024; F 3.911 -2.299 0.955; C 2.711 -0.783 -0.392; O 1.843 -0.565 0.494; C 2.610 -0.700 -1.766; C 1.448 -0.332 -2.470; C 1.511 -0.241 -3.962; O 0.334 -0.039 -1.961; H 3.489 -0.931 -2.347; H 0.544 -0.499 -4.390; H 1.732 0.794 -4.237; H 2.291 -0.878 -4.374"}}, {"species": "NH3", "name": "ammonia", "formula": "H3N", "smiles": "N", "spin": "singlet"}, {"species": "Rh(NH2)(tfac)2", "name": "amidobis(trifluoroacetylacetonato)rhodium", "formula": "C10H10F6NO4Rh", "spin": "singlet", "spins_tried": ["singlet", "triplet", "quintet"], "starts_relaxed": {"by the learned potential": 46, "by DFT, until clearly higher": 8}, "in_PBE0-D3(BJ)": {"bonds_to_the_centre": [{"ligand": "NH2", "count": 1, "distances_Å": {"Rh–N": 1.953}, "bond_order": 0.94, "relaxed_force_constant_N_per_m": 298, "ligand's_intrinsic_charge_e": -0.2}, {"ligand": "tfac", "count": 2, "binds": "by 2 of its 2 possible donor atoms", "distances_Å": {"Rh–O": [1.99, 1.99]}, "sum_of_those_bonds'_orders": 0.81, "ligand's_intrinsic_charge_e": -0.46}], "angles_degrees": {"N–Rh–O": [90, 92], "O–Rh–O": [86, 94, 178]}, "centre's_charge_e": {"intrinsic": 1.08, "Bader": 1.3}, "dipole_moment_D": 1.36, "highest_filled_level_eV": -6.48, "orbital_gap_eV": 4.28, "zero_point_energy_kJ_per_mol": 547.6, "entropy_at_298_K_J_per_mol_K": 668, "strongest_harmonic_infrared_bands_[cm⁻¹,km/mol]": [[1197, 472], [1222, 385], [1339, 620], [1582, 357], [1660, 960]], "atoms_Å": "Rh 0.000 0.000 0.000; N 0.278 -0.001 -1.933; H -0.611 0.304 -2.327; H 0.919 0.772 -2.108; F 2.277 3.794 1.446; C 1.657 3.895 0.271; F 2.573 3.774 -0.691; F 1.143 5.124 0.187; C 0.595 2.797 0.131; O 1.099 1.644 0.225; C -0.720 3.166 -0.070; C -1.797 2.265 -0.181; C -3.183 2.814 -0.298; O -1.709 1.008 -0.160; H -0.944 4.219 -0.122; H -3.192 3.780 -0.801; H -3.820 2.105 -0.823; H -3.592 2.955 0.706; F -2.377 -3.567 -1.616; C -1.629 -3.863 -0.553; F -1.088 -5.066 -0.760; F -2.439 -3.960 0.504; C -0.579 -2.772 -0.318; O -1.110 -1.638 -0.161; C 0.753 -3.127 -0.281; C 1.809 -2.243 0.007; C 3.205 -2.775 0.057; O 1.696 -1.007 0.228; H 1.002 -4.163 -0.449; H 3.228 -3.844 0.259; H 3.780 -2.234 0.806; H 3.675 -2.597 -0.914"}}, {"species": "Htfac", "name": "trifluoroacetylacetone (enol)", "formula": "C5H5F3O2", "smiles": "CC(=O)/C=C(\\O)C(F)(F)F", "spin": "singlet"}], "run_times": ["search over shapes, conformers and spins, with the learned potential OrbMol-v2, 4 runs (4 to 43 atoms): 11 to 793 s each on 4 vCPUs (AMD EPYC).", "PBE0-D3(BJ) relaxations and vibrations, in the DFT code (43 atoms): 1,457 s on 32 vCPUs (AMD EPYC).", "single points in four functionals, with PBE0's charges and bond orders, in the DFT code (43 atoms): 617 s on 32 vCPUs (AMD EPYC).", "PBE0-D3(BJ) relaxations and vibrations, in the DFT code (4 atoms): 7 s on 4 vCPUs (AMD EPYC).", "single points in four functionals, with PBE0's charges and bond orders, in the DFT code (4 atoms): 15 s on 4 vCPUs (AMD EPYC).", "PBE0-D3(BJ) relaxations and vibrations, in the DFT code (32 atoms): 2,489 s on 16 vCPUs (AMD EPYC).", "single points in four functionals, with PBE0's charges and bond orders, in the DFT code (32 atoms): 681 s on 16 vCPUs (AMD EPYC).", "PBE0-D3(BJ) relaxations and vibrations, in the DFT code (15 atoms): 63 s on 8 vCPUs (AMD EPYC).", "single points in four functionals, with PBE0's charges and bond orders, in the DFT code (15 atoms): 57 s on 8 vCPUs (AMD EPYC).", "PBE0 single points without and with spin–orbit coupling, in the DFT code, 2 runs (32 to 43 atoms): 57 to 84 s each on 16 vCPUs (AMD EPYC).", "PBE0 single points without and with spin–orbit coupling, in the DFT code, 2 runs (4 to 15 atoms): 3 to 9 s each on 4 vCPUs (AMD EPYC).", "search for the saddle point, with the learned potential OrbMol-v2 (47 atoms): 3,272 s on 4 vCPUs (AMD EPYC)."]}